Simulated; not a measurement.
{"formula": "RbMnBi", "space_group": "P4/nmm", "property": "refractive index and optical absorption", "method": {"name": "r²SCAN+rVV10 by independent particles, moved to HSE06's gap, without excitons, local fields, phonons or spin–orbit coupling", "program": "dft", "known_error": "We have no test on magnets, and in our tests on 54 other crystals with direct gaps over 1.2 eV, it missed the refractive index measured below the gap by 3% on average."}, "notes": ["In a magnet one shift for all transitions is crude, and those within an ion's own shell, which colour many such crystals, are missing. With Bi, spin–orbit coupling could lower the edge by anything from almost nothing to about 1.2 eV, and no value from this spectrum is corrected for that. If p, d or f levels of Bi form a band edge, spin–orbit coupling mixes them, which can brighten a weak or forbidden transition, though not one that parity forbids, and can shrink the spread between polarisations.", "Spin–orbit coupling, which is left out, may change the gap and this spectrum.", "The onsets share the error of HSE06's gap. In our tests on 44 magnetic insulators of 3d metals, HSE06 missed the measured gap, mostly an edge of absorption, by 0.7 eV on average, and was usually too wide.", "The remaining notes are on the crystal's structure and ground state.", "The ground state's two gaps alone don't show whether spin–orbit coupling has inverted the bands.", "Without spin–orbit coupling, the gap in r²SCAN+rVV10 of a compound of Pb, Bi or Po can be far wider than the real one, as it is in PbTe and Bi₂Te₃.", "With spin–orbit coupling a gap in r²SCAN+rVV10 is usually too narrow, unless the bands are inverted, so it needn't be nearer the real one than the gap without.", "r²SCAN+rVV10 can choose the wrong magnetic order, or give one to a crystal that really has none."], "caution": "Some of these results are doubtful; see the notes after them.", "structure": {"origin_choice": 2, "cell": {"a": 4.796, "c": 8.574}, "sites": [["Rb", "2c", 0.25, 0.25, 0.349], ["Mn", "2a", 0.75, 0.25, 0], ["Bi", "2c", 0.25, 0.25, 0.8129]], "relaxed_in": "r²SCAN+rVV10", "starting_structure": "a calculated one from the Materials Project"}, "values": {"refractive_index_at_long_wavelengths": 3.01, "electronic_permittivity": 9.09, "refractive_index_at_589_nm": 3.84, "refractive_index_at_589_nm_by_polarisation": {"across c": 4.0, "along c": 3.51}, "birefringence_at_long_wavelengths": 0.263, "birefringence_at_589_nm": 0.486, "abbe_number": null, "onset_of_direct_absorption_at_1_per_μm_eV": 1.18, "onset_above_band_gap_eV": 0.09, "onset_of_direct_absorption_at_10_per_μm_eV": 2.01, "direct_absorption_at_589_nm_per_μm": 17, "efficiency_of_an_ideal_solar_cell_0.5_μm_thick_by_direct_absorption_percent": 29.4}, "ground_state": {"method": "r²SCAN+rVV10", "program": "dft", "energy_above_hull_meV_per_atom": 0, "magnetic_order": "antiferromagnetic"}, "notes_on_the_results": {"notes": ["Every transition is moved up by 0.26 eV, which makes the least direct gap 1.09 eV, as in HSE06. That is also its band gap.", "The transition across r²SCAN+rVV10's least direct gap is forbidden or nearly so: its Kane energy 2|p|²/m is under 0.01 eV. The first transition at that point whose mean Kane energy is 1 eV or more lies 0.04 eV higher.", "Some polarisation reaches 1 per μm at 1.15 eV, and at 1.60 eV all of them do, a spread of 0.45 eV. By axis, it is first reached at 1.15 eV across c and 1.60 eV along c.", "Up to 8 eV, the mean ε₂, smoothed by 0.1 eV, has peaks of 12 at 2.7 eV and 7.4 at 5.5 eV.", "Light of 589 nm lies above the direct gap, so the index there is the real part of a complex one, which we haven't tested and which can change fast with the wavelength. The mean index rises by 0.0880 from 656 to 486 nm, for an Abbe number of 32.1, which doesn't count, since the crystal absorbs at or near those wavelengths.", "Sunlight (AM1.5G) offers 44.5 mA/cm² above the band gap of 1.09 eV, of which a film 500 nm thick on a mirror, with no reflection at its front, absorbs 40.4. With only the radiative loss of a perfect absorber with that gap, a film's efficiency would be 29.4%."]}, "run_times": {"this_property": ["HSE06 single point with band energies (12 atoms, 18 k-points, bands at 3 k-points, spin-polarised): 31 s on 16 vCPUs (AMD EPYC).", "HSE06 single point (12 atoms, 18 k-points, spin-polarised): 22 s on 16 vCPUs (AMD EPYC).", "r²SCAN+rVV10 single point with independent-particle optics (12 atoms, 128 k-points, 167 bands, k·p interpolation between the k-points, spin-polarised): 49 s on 16 vCPUs (AMD EPYC).", "r²SCAN+rVV10 single point with independent-particle optics (12 atoms, 128 k-points, 1 k-point for the optics, 40 empty bands, spin-polarised): 23 s on 16 vCPUs (AMD EPYC).", "Together these used 33 vCPU-minutes."]}}